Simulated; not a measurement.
{"formula": "Ba3YFe2O9", "space_group": "P3m1", "property": "magnetocrystalline anisotropy and orbital moments", "method": {"name": "r²SCAN with spin–orbit coupling, in the projected form, by second variation", "program": "dft", "known_error": "On insulators with first-row d³ or high-spin d⁵ ions in our tests, it missed the measured anisotropy by up to 0.35 meV per magnetic atom. On eight of those in the DFT code, second variation missed by up to 0.13 meV, which was half of that crystal's measured value, and gave the wrong sign for one with a tiny anisotropy. r²SCAN has no unique form for spins that can tilt. On 60 random magnets with small cells, in the DFT code but with older PAW data and coarser k-meshes, the spin–orbit part in its multicollinear form, which we trust less, differed from the projected form's by a median of 21%, and had the other sign for 6. In the projected form, second variation came within 10% of self-consistent runs for 56 of the 58 of those that had both."}, "notes": ["These values belong to the calculated collinear order, which may well not be the real one, and another order would have others.", "The remaining notes are on the crystal's structure and ground state.", "In our tests on oxides, the gap in r²SCAN with a U missed measured ones by 0.5 eV on average, and was about as often too wide as too narrow.", "r²SCAN+U can choose the wrong magnetic order, or give one to a crystal that really has none."], "caution": "Some of these results are doubtful; see the notes after them.", "values": {"anisotropy_constant_MJ_per_m3": 0.044, "anisotropy_energy_meV_per_magnetic_atom": 0.029, "easy_axis": "c", "direction_is_clear_of_the_known_error": false, "spin_magnetisation_T": 0.22, "orbital_moments_μB": {"spins along c": {"Fe4": 0.014, "Fe2": 0.006, "Fe1": 0.005, "Fe3": 0.012, "O4": -0.001, "O2": 0.003, "O1": 0.003}, "spins along a": {"Fe4": 0.014, "Fe2": 0.004, "Fe1": 0.004, "Fe3": 0.006, "O4": -0.002, "O2": 0.002, "O1": 0.002}}}, "structure": {"cell": {"a": 5.823, "c": 14.363}, "sites": [["Ba", "1a", 0, 0, 0], ["Ba", "1a", 0, 0, 0.4993], ["Ba", "1b", "1/3", "2/3", 0.1521], ["Ba", "1b", "1/3", "2/3", 0.8541], ["Ba", "1c", "2/3", "1/3", 0.3392], ["Ba", "1c", "2/3", "1/3", 0.6631], ["Y", "1a", 0, 0, 0.2484], ["Y", "1a", 0, 0, 0.7503], ["Fe", "1b", "1/3", "2/3", 0.4088], ["Fe", "1b", "1/3", "2/3", 0.5896], ["Fe", "1c", "2/3", "1/3", 0.0915], ["Fe", "1c", "2/3", "1/3", 0.9061], ["O", "3d", 0.1799, 0.8201, 0.3427], ["O", "3d", 0.1803, 0.8197, 0.6552], ["O", "3d", 0.4757, 0.5243, 0.4979], ["O", "3d", 0.52, 0.48, 0.0117], ["O", "3d", 0.8195, 0.1805, 0.1662], ["O", "3d", 0.8279, 0.1721, 0.8368]], "relaxed_in": "r²SCAN+U (U = 2.5 eV on Fe)", "starting_structure": "a guess, made by putting other elements into another crystal's structure, and relaxing or resizing it with learned potentials"}, "ground_state": {"method": "r²SCAN+U", "program": "dft", "energy_above_hull_meV_per_atom": 8, "magnetic_order": "ferrimagnetic", "kind_of_order_is_decided_in_this_method": false}, "notes_on_the_results": {"notes": ["In the calculated order, spins are parallel out to 2.60 Å, and opposed in all of the Fe3–Fe4 pairs at 2.66 Å. An element's sites are numbered as they come in the structure. The real crystal's pattern can be another.", "Spin–orbit coupling is added to the collinear state by second variation. In r²SCAN the spin moments within atomic spheres are Fe4 3.65, Fe2 2.41, Fe1 2.31, Fe3 −2.30, O4 0.03, O6 0.14, O2 0.11, O1 0.12, O5 −0.04 μB. This calculation leaves out the U, so its moments and gap differ from the ground state's. Without spin–orbit coupling, and on a rough k-mesh, the gap is about 0.2 eV.", "The easy axis comes out as c. Spins at right angles to it, along a, cost 0.0291 meV per magnetic atom more, so K = 0.044 MJ/m³, to within about 0.002 from the k-points and their smearing. K is less than semilocal functionals usually miss by in an insulator, so which direction is easier isn't settled.", "In meV per magnetic atom, the energy along a less that along c is made of +0.048 from spin–orbit coupling in second variation and −0.019 from the dipolar fields between the atoms (without a sample's shape). Half the change in each element's spin–orbit energy is Ba +0.011, Y −0.006, Fe +0.035, O +0.008. That splits what two elements cause together equally between them, and would add up to the first part if second order were exact.", "Orbital moments are means over a site's atoms, projected on orthogonalised (Löwdin) atomic orbitals, in second variation, and positive where parallel to the atom's spin.", "The anisotropy field 2|K|/M would be 0.50 T and the hardness 1.07, but no field, magnetic hardness or energy product is given as a value, since K's sign isn't settled.", "The dipolar part is summed over the spin density of the run without spin–orbit coupling. It leaves out each atom's field on itself, taking an atom to be all the points that lie nearest to it.", "In its projected form, r²SCAN sees the spin density only along the direction that is being tested, so a tilt of the spins away from that direction has no exchange field.", "The finest k-mesh has 400 points, with a smearing of 0.05 eV. The directions are compared by their free energies at that smearing. The PAW data and the cutoff, of 594 eV, are the defaults of the DFT code.", "The anisotropy is for 0 K, and includes the dipolar energy. We haven't tested the orbital moments against measurements. The anisotropy belongs to the distorted crystal, and can be quite different in space group P6_3/mmc, with which the relaxation began.", "The remaining notes are on the crystal's structure and ground state.", "The crystal's relaxation began in space group P6_3/mmc with 30 atoms in the primitive cell, and didn't keep that symmetry.", "Another structure of this formula, one built by analogy with a form of Ba₃YRu₂O₉, in space group Cmc2_1, lies 6 meV per atom below the crystal.", "The magnetic order is undecided, since the states that were compared may fill their orbitals differently.", "Against the structure on which the magnetic orders were first compared, the lowest one's relaxation shifts atoms by up to 0.15 Å."]}, "run_times": {"this_property": ["r²SCAN single point (30 atoms, 50 k-points, spin-polarised): 34 s on 8 vCPUs (Intel Xeon).", "NumPy and SciPy, dipolar sum over the spin density: 25 s on 8 vCPUs (Intel Xeon).", "r²SCAN single point with force-theorem magnetic anisotropy, continued from the converged state, 2 runs (30 atoms, 50 k-points, spin-polarised): 1.8 min and 5.8 min (400-point k-mesh for the non-self-consistent bands) on 8 vCPUs (Intel Xeon).", "Together these used 68 vCPU-minutes."]}}